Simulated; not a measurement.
{"formula": "Cs2LiScI6", "space_group": "P-3m1", "property": "electric field gradients and quadrupole couplings", "method": {"name": "r²SCAN+rVV10", "program": "dft", "known_error": "In our tests on 74 crystals, 83 quadrupole couplings of various elements lay typically 10% from the measured ones, and within 25% four times in five, though small ones can be far off."}, "notes": ["The gradients are for atoms at rest. Vzz is the tensor's principal value of largest size. A coupling is the size of eQVzz/h, for the isotope's tabulated quadrupole moment Q (Stone, IAEA, INDC(NDS)-0833, 2021).", "Spin–orbit coupling is left out, which can move the gradients at and beside I. In our tests it moved some heavy elements' by next to nothing, and Bi's in Bi₂Se₃ by over half.", "The remaining notes are on the crystal's structure and ground state.", "The gap of a halide in r²SCAN+rVV10 is typically 25 to 35% too narrow, by our tests."], "structure": {"cell": {"a": 8.154, "c": 6.892}, "sites": [["Cs", "2d", "1/3", "2/3", 0.2553], ["Li", "1a", 0, 0, 0], ["Sc", "1b", 0, 0, 0.5], ["I", "6i", 0.166, 0.834, 0.7437]], "relaxed_in": "r²SCAN+rVV10", "starting_structure": "a calculated one from the Materials Cloud three-dimensional crystals database, as copied in the data set Massive Atomic Diversity"}, "values": {"sites": {"Cs": {"Vzz_1e21_V_per_m2": 2.04, "asymmetry": 0.0, "isotope": "133Cs", "quadrupole_coupling_size_MHz": 0.169, "highest_NQR_line_MHz": 0.036}, "Li": {"Vzz_1e21_V_per_m2": 0.015, "asymmetry": 0.0, "isotope": "7Li", "quadrupole_coupling_size_MHz": 0.015, "highest_NQR_line_MHz": 0.007}, "Sc": {"Vzz_1e21_V_per_m2": -0.171, "asymmetry": 0.0, "isotope": "45Sc", "quadrupole_coupling_size_MHz": 0.911, "highest_NQR_line_MHz": 0.195}, "I": {"Vzz_1e21_V_per_m2": 16.4, "asymmetry": 0.44, "Vzz_axis": "towards a neighbouring Sc", "isotope": "127I", "quadrupole_coupling_size_MHz": 273, "highest_NQR_line_MHz": 78.9}}}, "ground_state": {"method": "r²SCAN+rVV10", "program": "dft", "energy_above_hull_meV_per_atom": 0, "magnetic_order": "none"}, "notes_on_the_results": {"notes": ["By Löwdin's projections, I's p orbital along the axis of Vzz holds 1.73 electrons, and the two across it 1.84 each on average. These counts move charge from anions to cations, so they compare only between sites with like neighbours, and to about 0.03 electron. In our tests an imbalance of under 0.2 electron followed the gradient poorly."]}, "run_times": {"this_property": ["r²SCAN+rVV10 single point with electric field gradients (10 atoms, 150 k-points): 24 s on 4 vCPUs (AMD EPYC).", "r²SCAN+rVV10 single point (10 atoms, 150 k-points): 25 s on 4 vCPUs (AMD EPYC).", "Together these used 3.3 vCPU-minutes."]}}